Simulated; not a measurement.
{"formula": "PbSnBrCl3", "space_group": "Cmcm", "property": "band gap", "method": {"name": "HSE06, without phonons or spin–orbit coupling, but for the values that name the coupling", "program": "dft", "known_error": "In our tests on 150 semiconductors to which it gave 1 to 4 eV, HSE06 missed the measured gap by 0.3 eV on average, and was up to about 1 eV too narrow in ionic ones."}, "notes": ["HSE06's band edges were sought on its k-mesh, at points where the ground state's bands lie at or near their edges, and where its own levels pointed to a narrower gap. So a place that symmetry doesn't fix is usually taken from those bands, and is only rough.", "The change that spin–orbit coupling makes to the gap is from HSE06 made self-consistent with it.", "In our tests on five halides of Tl or Pb, HSE06's gap with the coupling was 0.4 to 1.0 eV narrower than the measured one.", "Coordinates of k are in the reciprocal axes of the conventional cell."], "structure": {"cell": {"a": 4.231, "b": 17.057, "c": 11.527}, "sites": [["Pb", "4c", 0, 0.3535, 0.25], ["Sn", "4a", 0, 0, 0], ["Br", "4c", 0, 0.7404, 0.25], ["Cl", "4c", 0, 0.9897, 0.25], ["Cl", "8f", 0, 0.3888, 0.0032]], "relaxed_in": "r²SCAN+rVV10", "starting_structure": "a calculated one from the Alexandria database"}, "values": {"band_gap_eV": 3.03, "gap_type": "indirect, but nearly direct", "valence_top_at": "near k = (0.33, 0, 0)", "conduction_bottom_at": "zone-boundary point k = (0.5, 0.5, 0)", "least_direct_gap_eV": 3.05, "least_direct_gap_at": "zone-boundary point k = (0.5, 0.5, 0)", "band_gap_with_spin_orbit_eV": 2.98, "least_direct_gap_with_spin_orbit_eV": 3.0}, "ground_state": {"method": "r²SCAN+rVV10", "program": "dft", "energy_above_hull_meV_per_atom": 132, "band_gap_eV": 2.51, "band_gap_with_spin_orbit_eV": 2.46, "magnetic_order": "none"}, "run_times": {"this_property": ["HSE06 single point with band energies, 2 runs (12 atoms): 17 s (24 k-points, bands at 3 k-points) and 18 s (10 k-points, bands at 2 k-points) on 16 vCPUs (Intel Xeon).", "HSE06+SOC single point with band energies (12 atoms, 10 k-points, bands at 2 k-points): 80 s on 16 vCPUs (Intel Xeon).", "Together these used 31 vCPU-minutes."]}}